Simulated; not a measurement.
{"formula": "La3SnSi", "space_group": "Cmmm", "property": "a calculation that gave no result", "of": {"calculation": "the spins' linear response", "settings": {"transition": "Néel", "functional": "r2SCAN"}}, "method": {"name": "the spins' linear response, for the crystal as relaxed in r²SCAN", "program": "dft"}, "caution": "The crystal's structure or ground state is in some doubt; see the notes after the results.", "structure": {"cell": {"a": 11.371, "b": 12.159, "c": 4.517}, "sites": [["La", "4e", 0.25, 0.25, 0], ["La", "4h", 0.1861, 0, 0.5], ["La", "4j", 0, 0.3396, 0.5], ["Sn", "4i", 0, 0.1246, 0], ["Si", "4g", 0.3923, 0, 0]], "relaxed_in": "r²SCAN", "starting_structure": "a calculated one, made by putting other elements into a structure from the Materials Project or the Crystallography Open Database and relaxing it with the learned potential PET-OMat"}, "ground_state": {"method": "r²SCAN", "program": "dft", "energy_above_hull_meV_per_atom": 57, "magnetic_order": "antiferromagnetic"}, "notes_on_the_results": {"notes": ["The calculation in r²SCAN gave no ordering temperature. The response couldn't be completed, as happens where a moment dies on the finer mesh or the state is unstable, so there are no values.", "The remaining notes are on the crystal's structure and ground state.", "Only some starts reach its moments, and DFT often gives such a metal moments that the real one lacks, so this one's may not be real."]}, "run_times": {"this_calculation": ["r²SCAN single point (10 atoms, 48 k-points, spin-polarised, light settings): 30 s on 4 vCPUs (AMD EPYC).", "r²SCAN single point with exchange couplings, stopped by an error (10 atoms, 324 k-points, spin-polarised): 3.5 min on 16 vCPUs (AMD EPYC).", "Together these used 58 vCPU-minutes."]}}